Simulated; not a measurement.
{"formula": "Mo4GaAlC2", "space_group": "P-6m2", "property": "relaxed structure and formation energy", "method": {"name": "r²SCAN", "program": "dft", "known_error": "On alloys and other crystals with few anions or none in our tests, it missed measured formation enthalpies by 0.05 eV per atom and volumes by 1.5% on average. Its competing phases and elements may have used any of our builds. Put on one zero, their energies agreed within 0.13 meV per atom in nine of ten, but about one magnetic run in fifty ended in another state."}, "notes": ["A learned potential took the relaxation's first steps, and DFT finished it. No distortion of lower symmetry was looked for, except any that an order of spins or orbitals brings, so the crystal may be unstable against one.", "The hull is built from a list of measured and predicted phases of these elements, in the same method. Most of those were relaxed by a learned potential and then loosely by DFT, which in a few left the potential's cell as it was.", "In our tests the cohesive energies of 22 transition metals missed by 0.4 eV per atom on average, and a compound carries its elements' errors in proportion.", "The states at the Fermi level are averaged over about 0.1 eV.", "A label such as Mo1 counts that element's sites, in the structure's order.", "Our list of phases has no other structure of this formula, so none was compared."], "values": {"formation_energy_eV_per_atom": -0.147, "energy_above_hull_meV_per_atom": 58, "cohesive_energy_eV_per_atom": 5.67, "band_gap_eV": 0.0, "states_at_fermi_level_per_eV_per_atom": 0.54, "unenhanced_sommerfeld_coefficient_mJ_per_K2_per_mol_of_atoms": 1.27, "density_g_per_cm3": 7.92, "volume_Å3_per_atom": 13.23, "magnetic_order": "none", "dimensions_of_bonding": 3, "is_polar": false, "nearest_neighbours_Å": {"Mo–C": 2.11, "Mo–Ga": 2.75, "Mo–Al": 2.78}, "neighbours": {"Mo1": "3 C at 2.11 Å, 3 Al at 2.78 Å and 9 Mo (3 at 2.94 and 6 at 3.03 Å)", "Mo2": "3 C at 2.11 Å, 3 Ga at 2.75 Å and 9 Mo (3 at 2.94 and 6 at 3.03 Å)", "Ga": "6 Mo at 2.75 Å and 6 Ga at 3.03 Å [anticuboctahedron]", "Al": "6 Mo at 2.78 Å and 6 Al at 3.03 Å [anticuboctahedron]", "C": "6 Mo at 2.11 Å [CMo₆ octahedron]"}, "lowest_mixture_of_other_formulas": [{"formula": "MoC", "space_group": "P-6m2", "share_of_atoms": 0.5, "formation_energy_eV_per_atom": -0.159, "structure_is_from": "the Materials Project"}, {"formula": "Mo3Al", "space_group": "Pm-3n", "share_of_atoms": 0.214, "formation_energy_eV_per_atom": -0.257, "structure_is_from": "the Materials Project"}, {"formula": "MoGa2", "space_group": "Cmcm", "share_of_atoms": 0.188, "formation_energy_eV_per_atom": -0.184, "structure_is_from": "Alexandria"}, {"formula": "Mo3Al8", "space_group": "C2/m", "share_of_atoms": 0.098, "formation_energy_eV_per_atom": -0.372, "structure_is_from": "the Materials Project"}], "energy_above_that_mixture_meV_per_atom": 58}, "structure": {"cell": {"a": 3.033, "c": 13.285}, "sites": [["Mo", "2g", 0, 0, 0.3376], ["Mo", "2h", "1/3", "2/3", 0.1595], ["Ga", "1a", 0, 0, 0], ["Al", "1d", "1/3", "2/3", 0.5], ["C", "2i", "2/3", "1/3", 0.2486]], "relaxed_in": "r²SCAN", "before_relaxation": {"source": "a calculated one, made by putting other elements into a structure from the Materials Project or the Crystallography Open Database and relaxing it with the learned potential PET-OMat", "space_group": "P-6m2", "cell": {"a": 3.053, "c": 13.305}, "sites": [["Mo", "2g", 0, 0, 0.3371], ["Mo", "2h", "1/3", "2/3", 0.1613], ["Ga", "1a", 0, 0, 0], ["Al", "1d", "1/3", "2/3", 0.5], ["C", "2i", "2/3", "1/3", 0.2486]]}}, "notes_on_the_results": {"notes": ["Through its 3 C, each Mo shares edges with 3 Mo, and corners with 9 Mo (Mo–C–Mo 92 to 180°). That count leaves out Ga and Al.", "The formation energy is relative to bcc Mo, α-Ga, fcc Al and graphite.", "No lower state came from starting with parallel or opposed spins."]}, "run_times": {"relaxation_and_ground_state": ["The learned potential PET-MAD, first guess at the structure, which DFT may not use (8 atoms): 16 s on 4 vCPUs (AMD EPYC).", "r²SCAN single point, 9 runs (8 atoms): from 7 s (432 k-points, light settings) to 15 s (432 k-points, spin-polarised, light settings) on 4 vCPUs, summing to 94 s.", "r²SCAN single point, 2 runs (16 atoms, 216 k-points, spin-polarised, light settings): 9 to 23 s each on 16 vCPUs (AMD EPYC).", "r²SCAN relaxation, 2 runs (8 atoms): 16 s (432 k-points, 5 steps) and 34 s (1,024 k-points, 4 steps) on 4 vCPUs.", "r²SCAN single point with band energies (8 atoms, 507 k-points, bands at 174 k-points): 30 s on 4 vCPUs (Intel Xeon Platinum 8259CL).", "Together these used 21 vCPU-minutes."]}}